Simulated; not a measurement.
{"formula": "CsNa2BSe3", "space_group": "Pmmn", "property": "electric field gradients and quadrupole couplings", "method": {"name": "r²SCAN+rVV10", "program": "dft", "known_error": "In our tests on 74 crystals, 83 quadrupole couplings of various elements lay typically 10% from the measured ones, and within 25% four times in five, though small ones can be far off."}, "notes": ["The gradients are for atoms at rest. Vzz is the tensor's principal value of largest size. A coupling is the size of eQVzz/h, for the isotope's tabulated quadrupole moment Q (Stone, IAEA, INDC(NDS)-0833, 2021). A site's number counts its element's sites in the structure's order.", "The remaining notes are on the crystal's structure and ground state.", "The gap in r²SCAN+rVV10 is typically 20 to 30% too narrow, by our tests."], "caution": "Some of these results are doubtful; see the notes after them.", "structure": {"origin_choice": 2, "cell": {"a": 7.325, "b": 7.61, "c": 7.05}, "sites": [["Cs", "2a", 0.25, 0.25, 0.1046], ["Na", "4e", 0.25, 0.5295, 0.6257], ["B", "2b", 0.25, 0.75, 0.2283], ["Se", "2b", 0.25, 0.75, 0.9529], ["Se", "4f", 0.52, 0.25, 0.6274]], "relaxed_in": "r²SCAN+rVV10", "starting_structure": "a calculated one, made by putting other elements into a structure from the Materials Project or the Crystallography Open Database and relaxing it with the learned potential PET-OMat"}, "values": {"sites": {"Cs": {"Vzz_1e21_V_per_m2": -8.8, "asymmetry": 0.22, "isotope": "133Cs", "quadrupole_coupling_size_MHz": 0.73, "highest_NQR_line_MHz": 0.156}, "Na": {"Vzz_1e21_V_per_m2": 0.66, "asymmetry": 0.09, "isotope": "23Na", "quadrupole_coupling_size_MHz": 1.66, "highest_NQR_line_MHz": 0.829}, "B": {"Vzz_1e21_V_per_m2": 2.21, "asymmetry": 0.06, "Vzz_axis": "along b", "isotope": "11B", "quadrupole_coupling_size_MHz": 2.17, "highest_NQR_line_MHz": 1.09}, "Se1": {"Vzz_1e21_V_per_m2": -23.4, "asymmetry": 0.93}, "Se2": {"Vzz_1e21_V_per_m2": 21.8, "asymmetry": 0.87}}}, "ground_state": {"method": "r²SCAN+rVV10", "program": "dft", "energy_above_hull_meV_per_atom": 6, "magnetic_order": "none"}, "notes_on_the_results": {"notes": ["By Löwdin's projections, B's p orbital along the axis of Vzz holds 0.63 electrons, and the two across it 0.83 each on average. These counts move charge from anions to cations, so they compare only between sites with like neighbours, and to about 0.03 electron. In our tests such counts followed large changes of a gradient, but not always those of about 10%.", "Where the asymmetry is near 1, Vzz's sign and axis say little."]}, "run_times": {"this_property": ["r²SCAN+rVV10 single point with electric field gradients (14 atoms, 96 k-points): 35 s on 4 vCPUs (Intel Xeon).", "r²SCAN+rVV10 single point (14 atoms, 96 k-points): 86 s on 4 vCPUs (Intel Xeon).", "Together these used 8.1 vCPU-minutes."]}}